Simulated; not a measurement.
{"material": "A free film of polar orthorhombic (Pca2₁) Hf0.5Zr0.5O2 with (001) faces, 6 layers of cations thick, at +3% biaxial strain, with 1 × (OH⁻ added on the polarisation's positive face and H⁺ added on its negative one) in the cell", "series": ["A free film of polar orthorhombic (Pca2₁) Hf0.5Zr0.5O2 with (001) faces, 6 layers of cations thick, with 1 × (OH⁻ added on the polarisation's positive face and H⁺ added on its negative one) in the cell. What changes is the strain.", "A free film of polar orthorhombic (Pca2₁) Hf0.5Zr0.5O2 with (001) faces, 6 layers of cations thick, at +3% biaxial strain. What changes is what cancels the polarisation's bound charge.", "A free film of a compound in the phase polar orthorhombic (Pca2₁) with (001) faces, 6 layers of cations thick, at +3% biaxial strain, with 1 × (OH⁻ added on the polarisation's positive face and H⁺ added on its negative one) in the cell. What changes is the compound."], "method": "Plane-wave PAW DFT in VASP 6.6.1, with static nuclei and a 600 eV cutoff, on a neutral periodic film of Hf6Zr6O25H2 with 14 Å of vacuum and a dipole correction. It was cut from the crystal's r²SCAN+rVV10 structure (indexed on a cell of 5.249, 5.038 and 5.061 Å at 90.0°, 90.0° and 90.0°), with a face of 5.189 × 5.406 Å at 90.0°. Hf and Zr fill alternate planes, which cross the film. Energies are on a 2×2 k-mesh that is shifted off Γ. Levels are on a 2×2 one with Γ, which can miss a band's edge, and so are HSE06's energies, as differences from r²SCAN+rVV10's. One-shot HSE06 is HSE06's energy and levels on r²SCAN+rVV10's orbitals, without self-consistency. There is no vibrational energy, substrate or electrode. The learned potential PET-MAD, with an electrostatic term of ours, relaxed 792 arrangements of a face on 1 cut of the crystal, with the inside held, and then 48 whole films. It also relaxed 3 starts made from the forms that like films take at another thickness or strain, in a smaller cell or in a like compound, or from its own with Hf and Zr exchanged. With steps from PET-MAD, r²SCAN+rVV10 relaxed 3 structures, and this is the lowest that keeps the phase. The others ended +0.04 and +0.06 eV from it. No larger cell was searched, and no other phase unless this film or a like one fell into it. Every atom was free, with no symmetry. The other functionals' values are single points on that structure and on its crystal's. By our own marks, a film keeps its phase if at most a twentieth of its middle layers' bonds break, as few are new, and as vectors they lie within 0.35 Å of the crystal's on average. A bond that moves by over 1.2 Å counts as broken.", "known_errors": ["We have no measured energy for this sort of ending.", "The crystals' ionisation energies in HSE06, one-shot or self-consistent, against 9 from photoemission on oxides and GaN: 7% off on average (our mark is 10%), and 3 are too large in size; the changes between them are 71% off (mark 50%), and 24 of 27 go the right way. This missed our marks.", "A search with twice the effort, from another seed, found a lower form, by over 0.02 J/m², in 3 of 34 films with an ending or moved ions that keep their phase. The largest gain was 0.09 J/m², or 8% of their mean surface energy.", "The records give the forms so found, but a film with no such start may have missed as much.", "With hydrogen on the faces, the levels depend on which of several nearly tied arrangements is lowest. In 33 of our first 94 watered films with several forms, those within 0.1 eV of each other differed by over 0.5 eV in the vacuum's step, and by up to 1.9 eV, or 30% of an ionisation energy.", "In PBEsol, Quantum ESPRESSO's energies for each area differ from VASP's by 1.1% on average, in 82 of our bare films.", "On average over the 306 of our bare Hf0.5Zr0.5O2 films that had both, one-shot HSE06 differs from self-consistent HSE06 by 0.2% in the energy for each area, +0.05 eV (+0.6%) in the ionisation energy and +0.13 eV (+2.4%) in the gap."], "doubts": ["Some of these results are doubtful; see the notes after them."], "thickness_at_the_crystal's_density_nm": 1.49, "r²SCAN+rVV10_phase": "Of the 42 bonds that its middle has as cut, it has broken 0, and it has made 0 new. As vectors they lie 0.13 Å from the crystal's. The coordination there is 6.7. So it keeps its phase.", "energies": {"about": "The film's energy over that of its crystal under the same strain and the gases, for the area of its two faces, so it's their mean. The cell takes up 1 H2O, as free molecules at 0 K.", "excess_energy_J_per_m2": {"r²SCAN+rVV10": 1.415, "r²SCAN": 1.239, "PBEsol": 1.149, "LDA": 1.238, "one-shot HSE06": 1.177, "HSE06": 1.173, "spread_as_percent_of_the_main_value": 19}, "the_compound's_usual_phase": "monoclinic (P2₁/c)", "the_film's_energy_over_that_phase's_crystal_and_the_gases_meV_per_cation": {"r²SCAN+rVV10": 533.2, "r²SCAN": 483.4, "PBEsol": 474.2, "LDA": 531.6, "one-shot HSE06": 489.1, "HSE06": 488.3}, "its_own_crystal's_part_of_that_meV_per_cation": {"r²SCAN+rVV10": 120.3, "r²SCAN": 121.7, "PBEsol": 138.8, "LDA": 170.2, "one-shot HSE06": 145.8, "HSE06": 146.0}, "energy_of_the_change_from_the_bare_film_eV": {"for": "each pair of charges", "r²SCAN+rVV10": -0.83, "r²SCAN": -0.572, "PBEsol": -0.287, "LDA": -0.541, "one-shot HSE06": -0.158, "HSE06": -0.156, "methods_agree_on_the_sign": "yes"}}, "r²SCAN+rVV10_stress": {"about": "The film's stress beyond its crystal's, as the mean of its two faces. It's positive where a face would shrink, and x is along the cell's first axis.", "excess_stress_N_per_m": {"xx": 0.86, "yy": -0.46, "xy": -2.51}, "the_crystal's_own_GPa": {"xx": 12.7, "yy": 10.9, "xy": 0.05}}, "r²SCAN+rVV10_polarisation": {"the_crystal's_bound_charge_by_formal_charges": "0.80 e on each face of the cell (46 μC/cm²), positive on the bottom", "opposite_charge_of_the_moved_ions_e": 1, "cations'_mean_shift_against_the_anions_along_x_y_and_the_normal_A": {"in_the_crystal": [0.0, 0.0, -0.249], "in_the_film's_middle": [-0.011, -0.005, -0.322]}, "about_that_shift": "The film's is the crystal's, plus the mean change in each middle cation's offset from the centre of the 8 anions that are its nearest in the unstrained crystal.", "that_shift_in_the_middle_along_the_crystal's_as_percent_of_it": 129}, "levels_eV": {"the_top's_vacuum_over_the_bottom's": {"r²SCAN+rVV10": -0.69, "r²SCAN": -0.7, "PBEsol": -0.71, "LDA": -0.72, "HSE06": -0.76}, "about_the_edges": "Against the vacuum beside each face. The film's own edges are its last filled and first empty levels, wherever in the film they lie. The crystal's edges are those of the bulk, placed by the mean potential at the middle layers' cations, so they leave out surface states and confinement.", "the_film's_own_edges": {"r²SCAN+rVV10": {"top": {"ionisation_energy": 6.15, "electron_affinity": 2.18}, "bottom": {"ionisation_energy": 6.85, "electron_affinity": 2.89}, "gap": 3.97}, "one-shot HSE06": {"top": {"ionisation_energy": 6.92, "electron_affinity": 1.8}, "bottom": {"ionisation_energy": 7.63, "electron_affinity": 2.51}, "gap": 5.12}, "HSE06": {"top": {"ionisation_energy": 6.83, "electron_affinity": 1.87}, "bottom": {"ionisation_energy": 7.6, "electron_affinity": 2.64}, "gap": 4.96}}, "the_crystal's_edges": {"r²SCAN+rVV10": {"top": {"ionisation_energy": 6.21, "electron_affinity": 1.65}, "bottom": {"ionisation_energy": 6.92, "electron_affinity": 2.36}, "gap": 4.56}, "one-shot HSE06": {"top": {"ionisation_energy": 6.96, "electron_affinity": 1.14}, "bottom": {"ionisation_energy": 7.66, "electron_affinity": 1.85}, "gap": 5.81}, "HSE06": {"top": {"ionisation_energy": 6.87, "electron_affinity": 1.16}, "bottom": {"ionisation_energy": 7.63, "electron_affinity": 1.92}, "gap": 5.71}}}, "r²SCAN+rVV10_structure": {"about": "Coordinations are Hoppe's effective ones, with their weighted bond lengths. An anion's charge is Bader's, with its hydrogens'. A face's anions are those down to 1.2 Å under its outer layer of cations.", "space_group_within_0.05_A": "P1", "its_cut_leaves_two_like_faces": false, "the_crystal": {"coordination": 6.5, "bond_A": 2.153, "bader_charge_e": 2.67, "anions": ["4 O on 3 cations at 2.13 Å, -1.33 e", "4 O on 4 cations at 2.22 Å, -1.34 e"]}, "layers_of_cations_from_the_top": {"coordination": [5.5, 6.0, 6.7, 6.6, 6.8, 5.4], "bond_A": [2.113, 2.135, 2.16, 2.163, 2.17, 2.096], "bader_charge_e": [2.62, 2.66, 2.68, 2.68, 2.67, 2.63]}, "spacings_between_them_A": [2.424, 2.534, 2.457, 2.454, 2.349], "their_changes_from_the_crystal's_percent": [-2.6, 1.8, -1.3, -1.4, -5.6], "each_face's_anions_and_any_foreign_ones_inside": {"top": ["1 O on 2 cations at 2.01 Å, -1.23 e", "2 O on 3 cations at 2.20 Å, -1.35 e", "1 O on 4 cations at 2.20 Å, -1.33 e", "1 OH on 2 cations at 2.21 Å, -0.69 e"], "bottom": ["1 O on 2 cations at 2.06 Å, -1.31 e", "1 O on 3 cations at 2.17 Å, -1.27 e", "1 O on 4 cations at 2.25 Å, -1.36 e", "1 OH on 2 cations at 2.30 Å, -0.72 e"]}, "cell_A": [[5.189, 0.0, 0.0], [-0.002, 5.406, 0.0], [0.0, 0.0, 29.6]], "fractional_positions": {"H": "0.4404 0.8705 0.7640; 0.7111 0.8999 0.2360", "O": "0.5131 0.7749 0.7397; 0.4867 0.2604 0.7351; 0.9385 0.3396 0.6783; 0.0510 0.8477 0.6768; 0.5313 0.7112 0.6565; 0.4617 0.2126 0.6512; 0.9291 0.1259 0.5911; 0.0685 0.6216 0.5911; 0.5248 0.7885 0.5731; 0.4806 0.2913 0.5690; 0.9236 0.3689 0.5079; 0.0659 0.8716 0.5077; 0.5355 0.7308 0.4887; 0.4599 0.2259 0.4859; 0.9195 0.1246 0.4266; 0.0809 0.6255 0.4258; 0.5384 0.7731 0.4059; 0.4631 0.2683 0.4007; 0.1001 0.8994 0.3481; 0.9177 0.3781 0.3480; 0.5675 0.7386 0.3243; 0.4878 0.2302 0.3123; 0.1276 0.6076 0.2792; 0.9593 0.1400 0.2617; 0.5729 0.7790 0.2402", "Zr": "0.2929 0.4901 0.6973; 0.7362 0.4643 0.6122; 0.2642 0.5326 0.5279; 0.7369 0.4678 0.4450; 0.2719 0.5408 0.3610; 0.7803 0.4690 0.2830", "Hf": "0.6982 0.0235 0.6944; 0.2364 0.9450 0.6157; 0.7249 0.0341 0.5288; 0.2595 0.9651 0.4457; 0.7356 0.0329 0.3639; 0.2677 0.9490 0.2831"}}, "notes_on_the_results": {"doubts": ["By formal charges, the crystal's polarisation and any moved ions leave over 11 μC/cm² on each face. So its energy and stress include those of the field and the changed polarisation throughout it, and aren't its faces' own.", "The bare film leaves this phase, so the energy of the change from it includes that, and is only rough. "]}, "run_times": ["a crystal's r²SCAN+rVV10 relaxation in VASP, with steps from PET-MAD, 7 runs (12 to 24 atoms): 219 to 776 s each on 16 vCPUs (AMD EPYC, Intel Xeon).", "a search of the faces with the learned potential PET-MAD, 5 runs (36 to 39 atoms): 240 to 327 s each on 16 vCPUs (AMD EPYC, Intel Xeon).", "a film's r²SCAN+rVV10 relaxation in VASP, with steps from PET-MAD, 12 runs (36 to 39 atoms): 528 to 3,960 s each on 16 vCPUs (AMD EPYC, Intel Xeon).", "relaxations with the learned potential PET-MAD, 5 runs (36 to 39 atoms): 24 to 70 s each on 8 vCPUs (AMD EPYC, Intel Xeon).", "a film's single points in VASP, in r²SCAN+rVV10, r²SCAN, PBEsol and the LDA, with Bader's charges by critic2, 2 runs (36 to 39 atoms): 638 to 725 s each on 16 vCPUs (AMD EPYC, Intel Xeon).", "a film's one-shot HSE06 single point in VASP, after one in r²SCAN+rVV10, 2 runs (36 to 39 atoms): 415 to 655 s each on 16 vCPUs (AMD EPYC).", "a film's HSE06 single point in VASP, after one in r²SCAN+rVV10, 2 runs (36 to 39 atoms): 2,004 to 2,949 s each on 32 vCPUs (AMD EPYC, Intel Xeon).", "a crystal's single points in VASP, in r²SCAN+rVV10, r²SCAN, PBEsol and the LDA, with Bader's charges by critic2, 2 runs (12 atoms): 163 to 192 s each on 8 vCPUs (AMD EPYC).", "a crystal's one-shot HSE06 single point in VASP, after one in r²SCAN+rVV10, 4 runs (12 atoms): 109 to 210 s each on 8 vCPUs (AMD EPYC).", "a crystal's HSE06 single point in VASP, after one in r²SCAN+rVV10, 2 runs (12 atoms): 576 to 863 s each on 16 vCPUs (AMD EPYC, Intel Xeon).", "a crystal's single points in VASP, in r²SCAN+rVV10, r²SCAN, PBEsol and the LDA, with Bader's charges by critic2, 2 runs (12 atoms): 215 to 322 s each on 16 vCPUs (AMD EPYC).", "a crystal's HSE06 single point in VASP, after one in r²SCAN+rVV10, 2 runs (12 atoms): 929 to 1,308 s each on 32 vCPUs (AMD EPYC).", "a molecule's r²SCAN+rVV10 relaxation in VASP, and its single points in the other functionals (3 atoms): 457 s on 16 vCPUs (AMD EPYC)."]}